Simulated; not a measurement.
{"formula": "Rb2Ni(SO4)2·6H2O", "space_group": "P2_1/c", "property": "Bader charges", "method": {"name": "r²SCAN+U (U = 2.4 eV on Ni), with Bader's analysis of the density", "program": "our DFT code", "known_error": "In our tests on over 100 crystals, our DFT code's and VASP's mean charges of an element differed by 0.01 e in the median, and by about 0.3 e at most, in perchlorates, where our DFT code's match a calculation with all the electrons."}, "notes": ["Sites are numbered by element in the order of the structure's list, and are given only where an element's atoms differ by 0.05 e or more.", "A Bader charge is not an oxidation state: in a salt it's usually smaller, and in an alloy it also counts how the atoms share the space.", "Our own script averages the atoms' charges, and gives any maximum of the density on a bond between two like atoms of a non-metal or metalloid to those atoms.", "The remaining notes are on the crystal's structure and ground state.", "In our tests on oxides of divalent Mn or Ni, the gap in r²SCAN with a U was mostly too narrow, by up to 1.8 eV.", "r²SCAN+U can choose the wrong magnetic order, or give one to a crystal that really has none."], "caution": "The crystal's structure or ground state is in some doubt; see the notes after the results.", "structure": {"cell": {"a": 6.234, "b": 12.349, "c": 9.077, "beta": 105.95}, "sites": [["Rb", "4e", 0.3477, 0.1513, 0.633], ["Ni", "2a", 0, 0, 0], ["H", "4e", 0.009, 0.6856, 0.645], ["H", "4e", 0.0731, 0.596, 0.772], ["H", "4e", 0.0855, 0.1254, 0.244], ["H", "4e", 0.3159, 0.0922, 0.2129], ["H", "4e", 0.3202, 0.6423, 0.5262], ["H", "4e", 0.3389, 0.557, 0.4046], ["S", "4e", 0.2702, 0.6376, 0.0958], ["O", "4e", 0.0247, 0.1108, 0.8315], ["O", "4e", 0.0576, 0.6761, 0.1222], ["O", "4e", 0.16, 0.1125, 0.1636], ["O", "4e", 0.2252, 0.571, 0.9554], ["O", "4e", 0.2993, 0.5648, 0.5014], ["O", "4e", 0.3944, 0.5704, 0.2278], ["O", "4e", 0.4109, 0.732, 0.0827]], "relaxed_in": "r²SCAN+U (U = 2.4 eV on Ni)", "starting_structure": "a measured one from the Crystallography Open Database"}, "values": {"mean_charges_e": {"Rb": 0.91, "Ni": 1.41, "H": 0.64, "S": 4.06, "O": -1.36}, "charges_of_unlike_sites_e": {"O1": -1.26, "O2": -1.44, "O3": -1.25, "O4": -1.44, "O5": -1.25, "O6": -1.43, "O7": -1.44}, "mean_basin_volumes_Å3": {"Rb": 26.9, "Ni": 9.0, "H": 1.7, "S": 3.6, "O": 17.3}}, "ground_state": {"method": "r²SCAN+U", "program": "our DFT code", "energy_above_hull_meV_per_atom": 0, "magnetic_order": "ferromagnetic", "kind_of_order_is_decided_in_this_method": false}, "notes_on_the_results": {"notes": ["The remaining notes are on the crystal's structure and ground state.", "The magnetic order is undecided, since the lowest states are too close to rank with confidence."]}, "run_times": {"this_property": ["Our DFT code, r²SCAN+U single point with Bader charges (62 atoms, 60 k-points, spin-polarised): 1.7 min on 16 vCPUs (AMD EPYC)."]}}